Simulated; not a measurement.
{"formula": "OsOF5", "space_group": "Pnma", "property": "magnetic ordering temperature, exchange couplings and magnons", "method": {"name": "r²SCAN+rVV10 fit to collinear orders' energies, with a classical Monte Carlo", "program": "The DFT code and UppASD 6.0.2", "known_error": "On insulators in our tests, it came within a quarter of the measured ordering temperature for 8 of 17, and was mostly too high."}, "notes": ["These values belong to the calculated collinear order, which may well not be the real one, and another order would have others.", "The couplings are from the energies of collinear orders, with the relaxed crystal held. 15 runs were made, in cells of up to 56 atoms. The k-meshes have 12 to 27 points.", "The model leaves out anisotropy, which can hold a collinear order against a small gain.", "The Curie–Weiss temperature is much rougher than an ordering temperature, and can have the wrong sign where couplings compete.", "A coupling's neighbours are the number of such pairs that an atom of its first site has, on average.", "With the same couplings, quantum spins S would have mean-field and Curie–Weiss temperatures (S + 1)/S times as large as these classical ones.", "The values leave out spin–orbit coupling.", "The remaining notes are on the crystal's structure and ground state.", "Without a U, the gap in r²SCAN+rVV10 of a compound with moments on an open d shell can be several times too narrow.", "With spin–orbit coupling a gap in r²SCAN+rVV10 is usually too narrow, so it needn't be nearer the real one than the gap without.", "The magnetic orders were compared without spin–orbit coupling, which is strong on Os, and can change which is lowest.", "r²SCAN+rVV10 can choose the wrong magnetic order, or give one to a crystal that really has none."], "caution": "The crystal's structure or ground state is in some doubt; see the notes after the results.", "structure": {"cell": {"a": 9.076, "b": 8.363, "c": 4.815}, "sites": [["Os", "4c", 0.1148, 0.25, 0.0578], ["O", "4c", 0.0037, 0.25, 0.7835], ["F", "4c", 0.235, 0.25, 0.3766], ["F", "8d", 0.0112, 0.0935, 0.2485], ["F", "8d", 0.2421, 0.0951, 0.9282]], "relaxed_in": "r²SCAN+rVV10", "starting_structure": "a calculated one from the Materials Project"}, "values": {"curie_temperature_K": null, "mean_field_temperature_K": null, "curie_weiss_temperature_K": 3.1, "model_keeps_the_order": false, "magnon_bandwidth_meV": null, "mean_spins_with_what_they_induce_μB": {"Os": 1.0}, "chief_couplings": [{"pair": "Os–Os", "distance_Å": 4.7, "neighbours": 2, "J_meV": 0.32}, {"pair": "Os–Os", "distance_Å": 4.82, "neighbours": 2, "J_meV": 0.07}, {"pair": "Os–Os", "distance_Å": 4.9, "neighbours": 2, "J_meV": -0.06}, {"pair": "Os–Os", "distance_Å": 5.42, "neighbours": 2, "J_meV": 0.18}, {"pair": "Os–Os", "distance_Å": 5.42, "neighbours": 4, "J_meV": -0.05}, {"pair": "Os–Os", "distance_Å": 6.32, "neighbours": 2, "J_meV": -0.01}, {"pair": "Os–Os", "distance_Å": 8.17, "neighbours": 2, "J_meV": 0.0}]}, "ground_state": {"method": "r²SCAN+rVV10", "program": "dft", "energy_above_hull_meV_per_atom": 0, "magnetic_order": "ferromagnetic", "kind_of_order_is_decided_in_this_method": false}, "notes_on_the_results": {"notes": ["They are fitted to E = −Σ J e·e over pairs of unit vectors, so a positive J favours parallel spins. There are 7 couplings, out to 8.2 Å, which take in those of longer bonds. The fit has no separate term for 2 bonds within that reach, the shortest at 7.12 Å, so their couplings are either missing or taken in by others. The fit misses the energies by 0.00 meV per spin, where those energies span 0.85 meV per spin.", "All of one atom's couplings add up to: Os +0.79 meV.", "Cooled in UppASD, the model ends in a spiral with a period of about 27 Å, 0.01 meV per spin below this order. That gain is 2.3% of the cooled state's energy. In that state the Os–Os pairs at 4.90 Å that are parallel in this order have a mean cosine of +0.50, and the Os–Os pairs at 5.42 Å that are parallel in this order have a mean cosine of +0.29.", "In a classical Monte Carlo (UppASD) the cooled state orders at 1.2 K, against 3.1 K in mean field. Since that state isn't the collinear order that was calculated, neither of its temperatures is given as a value.", "The remaining notes are on the crystal's structure and ground state.", "The magnetic order is undecided, since the lowest states are too close to rank with confidence.", "The gap depends on the order: in r²SCAN+rVV10 and on the same k-points, another state, with opposed spins and no net moment, has a gap that is 0.05 eV wider."]}, "run_times": {"this_property": ["r²SCAN+rVV10 single point, 3 runs (28 atoms, 24 k-points, spin-polarised): 66 s to 1.7 min each on 4 vCPUs (Intel Xeon), summing to 4.0 min.", "r²SCAN+rVV10 single point, 12 runs (spin-polarised): from 9 s (28 atoms, 24 k-points) to 51 s (56 atoms, 3×3×3 k-mesh) on 16 vCPUs (Intel Xeon), summing to 4.2 min.", "UppASD, classical Heisenberg Monte Carlo temperature scan with the model's ground state (4 spins and 32 couplings per cell, supercells of some thousands of spins): 19 s on 16 vCPUs (Intel Xeon).", "Together these used 89 vCPU-minutes."]}}